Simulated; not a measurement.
{"material": "Cu(001) on TiC(001) (rock salt structure)", "family": "metal films on conducting carbides and nitrides", "design": {"metal": "Cu(001)", "substrate": "TiC(001)"}, "interface": "Cu(001) on TiC(001) (rock salt structure)", "metal_structure": "fcc", "model": "A clean film on a clean face, at 0 K. It is strained to a common cell with at least six of its atoms to a layer, and never to a smaller one or a multiple of that, even where the two lattices match, so it usually meets the face at many different sites. The work of adhesion is the work to part them, or twice the metal's surface energy if that is less. The contact angle follows from it by the Young–Dupré equation.", "method": "r²SCAN+rVV10 with PAW at 450 eV, in the DFT code. The learned potential PET-MAD searched for the face's reconstruction and the film's placing, and DFT relaxed the lowest that it found, with the ceramic's lower half held and the film's outer layers rigid. There is no dipole correction. Each material's crystal and surface energy, and an insulator's band edges, were calculated once beforehand, and aren't among this design's timed runs.", "check_against_measurements": {"summary": "The work of adhesion was compared with published wetting, mostly read at second hand (Samsonov 1980, Xiao 1996, Nicholas 1998, Frage 2002, and others). Nearly all is of liquid drops, whose works were divided by 0.78, the median ratio of the liquids' measured tensions to the calculated surface energies. Only six pairs on these crystals were scored, too few for a verdict. Changes between Ag, Cu, Co and Ni on TiN were 0.89 J/m² off, against 1.68 for predicting none. The one change of substrate was 2.7 J/m² off, against a single doubtful angle for Co on ZrN, so the least change is supported only for a change of metal. On TiN and TiC, Ag, Cu, Co and Sn came out 0.5 to 1.2 J/m² too high. Pairs that reacted in the laboratory or were disputed were left out, though some are allowed here, such as Co on TiC. The angle was not scored, and the height is unchecked. Those six are all on the rock salt structure. Two that were found later, Cu on Mo₂C and Ag on Ti₂SnC, were missed by 0.1 and 0.2 J/m². The second was calculated to wet fully, so its value is just twice silver's surface energy. The other structures are unchecked, as are films of Sb, Bi and compounds.", "properties": {"work of adhesion": {"bar": "missed, with an error in a change of 1.30 J/m² where at most 0.45 was allowed, on 4 independent changes where 8 were needed", "least_change_taken_as_resolved": "1.5 J/m²"}}}, "caution": "Some of these results are doubtful; see the notes after them.", "work_of_adhesion_J_per_m2": 2.54, "work_to_part_J_per_m2": 2.54, "work_to_part_before_sides_relax_J_per_m2": 3.11, "work_to_part_by_PET_MAD_J_per_m2": 2.13, "given_back_as_sides_relax_J_per_m2": {"film": 0.54, "ceramic": 0.03}, "contact_angle_degrees": 75, "metal_surface_energy_J_per_m2": 2.02, "ceramic_surface_energy_mean_of_both_faces_J_per_m2": 2.1, "first_layer_above_highest_ceramic_atom_angstrom": 2.03, "first_layer_to_nearest_ceramic_atom": {"Cu–C": {"least_angstrom": 1.94, "mean_angstrom": 2.29, "film_atoms": 13, "film_atoms_near_the_least": 9, "near_means_within_angstrom": 0.35}, "Cu–Ti": {"least_angstrom": 2.58, "mean_angstrom": 2.67, "film_atoms": 13, "film_atoms_near_the_least": 12, "near_means_within_angstrom": 0.35}}, "in_the_top_angstrom_of_a_cell_of_the_bare_face": "1 C and 1 Ti", "area_angstrom2": 84.0, "film_principal_strains": [0.0096, 0.0096], "angle_as_laid_between_film_shortest_in_plane_bond_and_face_shortest_repeat_degrees": 33.7, "k_mesh": [3, 3, 1], "structure_relaxed_by_PET_MAD": {"cell_angstrom": [[9.166, 0.0, 0.0], [0.0, 9.166, 0.0], [0.0, 0.0, 25.146]], "elements": ["C", "C", "C", "C", "C", "C", "C", "C", "C", "Ti", "Ti", "Ti", "Ti", "Ti", "Ti", "Ti", "Ti", "Ti", "C", "C", "C", "C", "C", "C", "C", "C", "C", "Ti", "Ti", "Ti", "Ti", "Ti", "Ti", "Ti", "Ti", "Ti", "C", "C", "C", "C", "C", "C", "C", "C", "C", "Ti", "Ti", "Ti", "Ti", "Ti", "Ti", "Ti", "Ti", "Ti", "C", "C", "C", "C", "C", "C", "C", "C", "C", "Ti", "Ti", "Ti", "Ti", "Ti", "Ti", "Ti", "Ti", "Ti", "Cu", "Cu", "Cu", "Cu", "Cu", "Cu", "Cu", "Cu", "Cu", "Cu", "Cu", "Cu", "Cu", "Cu", "Cu", "Cu", "Cu", "Cu", "Cu", "Cu", "Cu", "Cu", "Cu", "Cu", "Cu", "Cu", "Cu", "Cu", "Cu", "Cu", "Cu", "Cu", "Cu", "Cu", "Cu", "Cu", "Cu", "Cu", "Cu", "Cu", "Cu", "Cu", "Cu", "Cu", "Cu", "Cu", "Cu", "Cu", "Cu", "Cu", "Cu", "Cu"], "positions_angstrom": [[1.528, 1.527, 5.5], [1.528, 4.582, 5.5], [1.528, 7.637, 5.5], [4.583, 1.527, 5.5], [4.583, 4.582, 5.5], [4.583, 7.637, 5.5], [7.639, 1.527, 5.5], [7.639, 4.582, 5.5], [7.639, 7.637, 5.5], [0.0, 9.166, 5.599], [0.0, 3.055, 5.599], [0.0, 6.11, 5.599], [3.056, 9.166, 5.599], [3.056, 3.055, 5.599], [3.056, 6.11, 5.599], [6.111, 9.166, 5.599], [6.111, 3.055, 5.599], [6.111, 6.11, 5.599], [0.0, 0.0, 7.687], [0.0, 3.055, 7.687], [0.0, 6.111, 7.687], [3.055, 0.0, 7.687], [3.055, 3.055, 7.687], [3.055, 6.111, 7.687], [6.111, 0.0, 7.687], [6.111, 3.055, 7.687], [6.111, 6.111, 7.687], [1.528, 1.528, 7.687], [1.528, 4.583, 7.687], [1.528, 7.638, 7.687], [4.583, 1.528, 7.687], [4.583, 4.583, 7.687], [4.583, 7.638, 7.687], [7.638, 1.528, 7.687], [7.638, 4.583, 7.687], [7.638, 7.638, 7.687], [1.523, 1.533, 9.858], [1.535, 4.572, 9.861], [1.528, 7.635, 9.817], [4.586, 1.528, 9.871], [4.587, 4.578, 9.87], [4.592, 7.642, 9.861], [7.635, 1.526, 9.873], [7.638, 4.576, 9.872], [7.631, 7.63, 9.858], [-0.008, 0.004, 9.827], [0.002, 3.06, 9.838], [-0.002, 6.102, 9.827], [3.06, 0.009, 9.828], [3.056, 3.053, 9.837], [3.065, 6.108, 9.827], [6.115, 0.0, 9.837], [6.112, 3.055, 9.843], [6.107, 6.112, 9.838], [9.174, -0.009, 11.993], [9.172, 3.065, 12.107], [9.174, 6.116, 11.998], [3.046, -0.007, 11.992], [3.053, 3.044, 12.116], [3.051, 6.119, 11.994], [6.121, -0.006, 12.126], [6.112, 3.054, 12.061], [6.1, 6.113, 12.102], [1.499, 1.529, 11.931], [1.559, 4.583, 11.936], [1.529, 7.636, 11.85], [4.572, 1.54, 11.951], [4.595, 4.595, 11.951], [4.586, 7.668, 11.938], [7.628, 1.514, 11.957], [7.652, 4.573, 11.955], [7.64, 7.609, 11.929], [7.546, 14.229, 14.531], [9.487, 15.494, 13.916], [6.698, 8.782, 14.112], [8.153, 10.788, 14.522], [9.506, 12.727, 14.094], [12.011, 15.607, 13.913], [11.876, 18.115, 13.907], [9.391, 8.837, 13.909], [11.906, 11.624, 14.1], [13.196, 13.602, 14.503], [5.589, 15.554, 14.087], [13.898, 10.097, 14.487], [6.1, 12.205, 14.07], [5.764, 13.945, 16.121], [7.201, 16.129, 16.01], [5.044, 8.209, 16.005], [6.456, 10.406, 16.137], [7.892, 12.523, 16.144], [9.333, 14.64, 16.133], [10.703, 16.778, 15.84], [8.572, 8.98, 16.131], [10.083, 11.08, 15.99], [11.328, 13.238, 16.019], [12.815, 15.371, 16.134], [12.109, 9.717, 16.132], [13.521, 11.826, 16.113], [7.53, 14.289, 17.866], [8.94, 16.404, 17.866], [6.825, 8.649, 17.866], [8.235, 10.764, 17.866], [9.645, 12.879, 17.866], [11.056, 14.994, 17.866], [12.466, 17.11, 17.866], [10.35, 9.354, 17.866], [11.761, 11.469, 17.866], [13.171, 13.584, 17.866], [5.415, 15.699, 17.866], [13.876, 10.059, 17.866], [6.12, 12.174, 17.866], [5.768, 13.937, 19.646], [7.178, 16.052, 19.646], [5.062, 8.296, 19.646], [6.473, 10.411, 19.646], [7.883, 12.527, 19.646], [9.293, 14.642, 19.646], [10.703, 16.757, 19.646], [8.588, 9.001, 19.646], [9.998, 11.116, 19.646], [11.408, 13.232, 19.646], [12.818, 15.347, 19.646], [12.113, 9.706, 19.646], [13.523, 11.822, 19.646]]}, "structure_relaxed_by_DFT": {"cell_angstrom": [[9.166, 0.0, 0.0], [0.0, 9.166, 0.0], [0.0, 0.0, 25.146]], "elements": ["C", "C", "C", "C", "C", "C", "C", "C", "C", "Ti", "Ti", "Ti", "Ti", "Ti", "Ti", "Ti", "Ti", "Ti", "C", "C", "C", "C", "C", "C", "C", "C", "C", "Ti", "Ti", "Ti", "Ti", "Ti", "Ti", "Ti", "Ti", "Ti", "C", "C", "C", "C", "C", "C", "C", "C", "C", "Ti", "Ti", "Ti", "Ti", "Ti", "Ti", "Ti", "Ti", "Ti", "C", "C", "C", "C", "C", "C", "C", "C", "C", "Ti", "Ti", "Ti", "Ti", "Ti", "Ti", "Ti", "Ti", "Ti", "Cu", "Cu", "Cu", "Cu", "Cu", "Cu", "Cu", "Cu", "Cu", "Cu", "Cu", "Cu", "Cu", "Cu", "Cu", "Cu", "Cu", "Cu", "Cu", "Cu", "Cu", "Cu", "Cu", "Cu", "Cu", "Cu", "Cu", "Cu", "Cu", "Cu", "Cu", "Cu", "Cu", "Cu", "Cu", "Cu", "Cu", "Cu", "Cu", "Cu", "Cu", "Cu", "Cu", "Cu", "Cu", "Cu", "Cu", "Cu", "Cu", "Cu", "Cu", "Cu"], "positions_angstrom": [[1.528, 1.527, 5.5], [1.528, 4.582, 5.5], [1.528, 7.637, 5.5], [4.583, 1.527, 5.5], [4.583, 4.582, 5.5], [4.583, 7.637, 5.5], [7.639, 1.527, 5.5], [7.639, 4.582, 5.5], [7.639, 7.637, 5.5], [0.0, 9.166, 5.599], [0.0, 3.055, 5.599], [0.0, 6.11, 5.599], [3.056, 9.166, 5.599], [3.056, 3.055, 5.599], [3.056, 6.11, 5.599], [6.111, 9.166, 5.599], [6.111, 3.055, 5.599], [6.111, 6.11, 5.599], [0.0, 0.0, 7.687], [0.0, 3.055, 7.687], [0.0, 6.111, 7.687], [3.055, 0.0, 7.687], [3.055, 3.055, 7.687], [3.055, 6.111, 7.687], [6.111, 0.0, 7.687], [6.111, 3.055, 7.687], [6.111, 6.111, 7.687], [1.528, 1.528, 7.687], [1.528, 4.583, 7.687], [1.528, 7.638, 7.687], [4.583, 1.528, 7.687], [4.583, 4.583, 7.687], [4.583, 7.638, 7.687], [7.638, 1.528, 7.687], [7.638, 4.583, 7.687], [7.638, 7.638, 7.687], [1.522, 1.533, 9.845], [1.534, 4.573, 9.844], [1.528, 7.636, 9.805], [4.582, 1.529, 9.852], [4.587, 4.582, 9.851], [4.591, 7.642, 9.845], [7.634, 1.524, 9.852], [7.64, 4.576, 9.851], [7.631, 7.63, 9.844], [-0.01, -0.0, 9.815], [0.003, 3.055, 9.822], [-0.002, 6.098, 9.814], [3.058, 0.008, 9.815], [3.053, 3.051, 9.821], [3.066, 6.106, 9.815], [6.112, -0.004, 9.821], [6.11, 3.053, 9.831], [6.109, 6.111, 9.822], [9.171, -0.01, 11.981], [9.173, 3.058, 12.083], [9.172, 6.11, 11.979], [3.051, -0.008, 11.982], [3.05, 3.045, 12.09], [3.052, 6.111, 11.98], [6.118, -0.011, 12.09], [6.112, 3.05, 12.034], [6.104, 6.112, 12.082], [1.493, 1.521, 11.923], [1.56, 4.58, 11.922], [1.528, 7.633, 11.837], [4.568, 1.543, 11.936], [4.602, 4.594, 11.934], [4.583, 7.666, 11.924], [7.62, 1.508, 11.935], [7.654, 4.561, 11.934], [7.642, 7.6, 11.921], [7.528, 14.253, 14.459], [9.5, 15.487, 13.885], [6.674, 8.821, 14.057], [8.178, 10.788, 14.455], [9.494, 12.748, 14.054], [12.004, 15.603, 13.885], [11.877, 18.096, 13.883], [9.393, 8.813, 13.884], [11.91, 11.635, 14.056], [13.205, 13.603, 14.448], [5.565, 15.566, 14.051], [13.876, 10.117, 14.446], [6.109, 12.2, 14.032], [5.772, 13.954, 16.06], [7.205, 16.156, 15.925], [5.031, 8.209, 15.92], [6.457, 10.418, 16.063], [7.887, 12.528, 16.066], [9.308, 14.636, 16.079], [10.698, 16.776, 15.765], [8.567, 9.001, 16.081], [10.094, 11.09, 15.915], [11.313, 13.264, 15.932], [12.827, 15.366, 16.082], [12.107, 9.73, 16.086], [13.517, 11.844, 16.058], [7.529, 14.297, 17.793], [8.939, 16.412, 17.793], [6.824, 8.657, 17.793], [8.234, 10.772, 17.793], [9.644, 12.887, 17.793], [11.054, 15.002, 17.793], [12.464, 17.118, 17.793], [10.349, 9.362, 17.793], [11.759, 11.477, 17.793], [13.17, 13.592, 17.793], [5.414, 15.707, 17.793], [13.875, 10.067, 17.793], [6.119, 12.182, 17.793], [5.766, 13.945, 19.573], [7.176, 16.06, 19.573], [5.061, 8.304, 19.573], [6.471, 10.419, 19.573], [7.881, 12.535, 19.573], [9.292, 14.65, 19.573], [10.702, 16.765, 19.573], [8.586, 9.009, 19.573], [9.997, 11.124, 19.573], [11.407, 13.24, 19.573], [12.817, 15.355, 19.573], [12.112, 9.714, 19.573], [13.522, 11.83, 19.573]]}, "notes_on_the_results": {"warnings": ["The first layer's atoms have moved sideways against one another by 0.6 Å in rms, so that layer has turned or rearranged under the rest of the film, and the results are for that structure. In PET-MAD this placing takes 2.13 J/m² to part, against a median of 2.06 for all 16."]}, "run_times": ["search of a film's placings with PET-MAD (124 atoms): 94 s on 16 vCPUs (AMD EPYC).", "r²SCAN+rVV10 relaxation of a slab, 5 runs (52 to 124 atoms): 48 to 759 s each on 16 vCPUs (AMD EPYC, Intel Xeon)."]}